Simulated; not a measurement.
{"series": "Wet etching by H₂O₂, as an oxidant, with 3 further water molecules: Si–GeH₃, with GeH₃ or OSiH₃ on the centre", "what_changes": "the number of OSiH₃ groups on the centre", "about": "These values are gathered from the members' own records, and the series may have further members that aren't given here. A pair of members is compared in the methods that have both. The methods disagree on it if two put it in opposite orders, each by more than any stated margin, and it's otherwise too close to tell if one is within that margin. Signs are counted likewise. A percentage is null where the mean size is within the margin. Agreement between methods doesn't show that they're right.", "quantities": [{"quantity": "the free-energy barrier at 25 °C, in kJ/mol, as the largest rise from the separate reactants, their complex or an intermediate", "methods_and_checks": ["Each cluster is a free molecule, whose name gives the bond that breaks after a dash, or as atoms 1 and 2 of its SMILES, and one step's rate isn't a film's etch rate. The functionals' values are def2-TZVPD single points by PySCF 2.15.1, in SMD water unless another continuum is named, on B3LYP-D4's structures, which a learned potential proposed, and with B3LYP-D4's vibrations. Any CCSD(T) is Psi4 1.11's DLPNO, with MP2's correction to the basis limit and ωB97M-V's solvation. The separate reactants are the cluster alone, and the etchant with its waters, each at 1 mol/L but for water, which is pure. Every method's barrier is along the path whose top is the lowest found by ωB97M-V, though it may start from a minimum beside that path, and every method's highest free energy is on that same path, which needn't be the lowest by the other methods. These calculations missed their check against measurements. ωB97M-V's barriers are 13 kJ/mol (17%) off on average for molecules in water, and order 49 of 53 clearly different pairs rightly, but its differences are about as far off as the measured ones are large. Against films' etch rates it's 27 kJ/mol (30%) off for Si, Ge and their compounds, and 44 (54%) too low for metals' oxides. It orders only 24 of 35 clear pairs of films rightly, and wrongly makes nitride faster than silica in dilute HF, and Ge slower than Si in H₂O₂.", "In our oxidations by peroxides, ωB97M-V is on average 14 kJ/mol (about 12% of the barrier) above CCSD(T) at 100 highest saddles whose O–O is over 1.7 Å, by up to 49, but on average level with it at 292 shorter ones. So a barrier with a long O–O is probably too high, and its choice between two mechanisms with unlike O–O lengths is unreliable.", "The products' complex is the lowest oxidised form that was found, which may lie further steps beyond the last saddle."], "members": [{"member": "Si(GeH₃)₃–GeH₃", "note": "Oxidation in several steps.", "ωB97M-V": 135.3, "PBE0-D3(BJ)": 128.7, "r²SCAN-D4": 101.3, "LC-ωPBE-D3(BJ)": 156.5, "ωB97M-V in C-PCM": 139.1}, {"member": "Si(OSiH₃)(GeH₃)₂–GeH₃", "note": "Oxidation in several steps.", "ωB97M-V": 103.6, "PBE0-D3(BJ)": 88.2, "r²SCAN-D4": 71.4, "LC-ωPBE-D3(BJ)": 121.9, "ωB97M-V in C-PCM": 108.2}, {"member": "Si(OSiH₃)₂(GeH₃)–GeH₃", "note": "Oxidation in several steps.", "ωB97M-V": 102.8, "PBE0-D3(BJ)": 88.3, "r²SCAN-D4": 59.6, "LC-ωPBE-D3(BJ)": 119.6, "ωB97M-V in C-PCM": 111.3}, {"member": "Si(OSiH₃)₃–GeH₃", "note": "Oxidation in several steps. Its record lists a doubt.", "ωB97M-V": 107.4, "LC-ωPBE-D3(BJ)": 115.6, "ωB97M-V in C-PCM": 115.7}]}, {"quantity": "the path's highest free energy above the separate reactants at 25 °C, in kJ/mol", "methods_and_checks": ["Each cluster is a free molecule, whose name gives the bond that breaks after a dash, or as atoms 1 and 2 of its SMILES, and one step's rate isn't a film's etch rate. The functionals' values are def2-TZVPD single points by PySCF 2.15.1, in SMD water unless another continuum is named, on B3LYP-D4's structures, which a learned potential proposed, and with B3LYP-D4's vibrations. Any CCSD(T) is Psi4 1.11's DLPNO, with MP2's correction to the basis limit and ωB97M-V's solvation. The separate reactants are the cluster alone, and the etchant with its waters, each at 1 mol/L but for water, which is pure. Every method's barrier is along the path whose top is the lowest found by ωB97M-V, though it may start from a minimum beside that path, and every method's highest free energy is on that same path, which needn't be the lowest by the other methods. These calculations missed their check against measurements. ωB97M-V's barriers are 13 kJ/mol (17%) off on average for molecules in water, and order 49 of 53 clearly different pairs rightly, but its differences are about as far off as the measured ones are large. Against films' etch rates it's 27 kJ/mol (30%) off for Si, Ge and their compounds, and 44 (54%) too low for metals' oxides. It orders only 24 of 35 clear pairs of films rightly, and wrongly makes nitride faster than silica in dilute HF, and Ge slower than Si in H₂O₂.", "In our oxidations by peroxides, ωB97M-V is on average 14 kJ/mol (about 12% of the barrier) above CCSD(T) at 100 highest saddles whose O–O is over 1.7 Å, by up to 49, but on average level with it at 292 shorter ones. So a barrier with a long O–O is probably too high, and its choice between two mechanisms with unlike O–O lengths is unreliable.", "The products' complex is the lowest oxidised form that was found, which may lie further steps beyond the last saddle."], "members": [{"member": "Si(GeH₃)₃–GeH₃", "ωB97M-V": 135.3, "PBE0-D3(BJ)": 128.7, "r²SCAN-D4": 101.3, "LC-ωPBE-D3(BJ)": 156.5, "ωB97M-V in C-PCM": 139.1}, {"member": "Si(OSiH₃)(GeH₃)₂–GeH₃", "ωB97M-V": 103.6, "PBE0-D3(BJ)": 88.2, "r²SCAN-D4": 71.4, "LC-ωPBE-D3(BJ)": 121.9, "ωB97M-V in C-PCM": 108.2}, {"member": "Si(OSiH₃)₂(GeH₃)–GeH₃", "ωB97M-V": 102.8, "PBE0-D3(BJ)": 88.3, "r²SCAN-D4": 59.6, "LC-ωPBE-D3(BJ)": 119.6, "ωB97M-V in C-PCM": 111.3}, {"member": "Si(OSiH₃)₃–GeH₃", "ωB97M-V": 107.4, "LC-ωPBE-D3(BJ)": 115.6, "ωB97M-V in C-PCM": 115.7}]}, {"quantity": "the free energy of the whole reaction with the neutral reagent, between separate molecules with no explicit water at 25 °C, in kJ/mol", "methods_and_checks": ["Each cluster is a free molecule, whose name gives the bond that breaks after a dash, or as atoms 1 and 2 of its SMILES, and one step's rate isn't a film's etch rate. The functionals' values are def2-TZVPD single points by PySCF 2.15.1, in SMD water unless another continuum is named, on B3LYP-D4's structures, which a learned potential proposed, and with B3LYP-D4's vibrations. Any CCSD(T) is Psi4 1.11's DLPNO, with MP2's correction to the basis limit and ωB97M-V's solvation. The separate reactants are the cluster alone, and the etchant with its waters, each at 1 mol/L but for water, which is pure.", "Against eight measured equilibria, ωB97M-V's net reactions are 28 kJ/mol (109%) too favourable for the four in which HF replaces a borate's OH, and 6 (47%) off on average for the rest."], "members": [{"member": "Si(GeH₃)₃–GeH₃", "ωB97M-V": -399.2, "PBE0-D3(BJ)": -377.5, "r²SCAN-D4": -389.2, "LC-ωPBE-D3(BJ)": -392.1, "CCSD(T)": -405.2, "ωB97M-V in C-PCM": -396.7}, {"member": "Si(OSiH₃)(GeH₃)₂–GeH₃", "ωB97M-V": -446.8, "PBE0-D3(BJ)": -424.1, "r²SCAN-D4": -435.9, "LC-ωPBE-D3(BJ)": -440.1, "CCSD(T)": -452.1, "ωB97M-V in C-PCM": -443.8}, {"member": "Si(OSiH₃)₂(GeH₃)–GeH₃", "ωB97M-V": -473.3, "PBE0-D3(BJ)": -451.0, "r²SCAN-D4": -463.4, "LC-ωPBE-D3(BJ)": -466.8, "CCSD(T)": -478.1, "ωB97M-V in C-PCM": -470.0}, {"member": "Si(OSiH₃)₃–GeH₃", "ωB97M-V": -474.0, "PBE0-D3(BJ)": -453.6, "r²SCAN-D4": -466.6, "LC-ωPBE-D3(BJ)": -467.4, "CCSD(T)": -480.9, "ωB97M-V in C-PCM": -470.5}], "agreement": {"margin": 4.0, "all methods": {"on_each_member's_sign": {"agree": 4, "disagree": 0}, "on_each_pair's_order": {"agree": 5, "disagree": 0, "too_close_to_tell": 1}}, "PBE0-D3(BJ) against ωB97M-V": {"on_each_member's_sign": {"agree": 4, "disagree": 0}, "on_each_pair's_order": {"agree": 5, "disagree": 0, "too_close_to_tell": 1}, "mean_difference": 21.8, "mean_absolute_difference_as_percent_of_the_mean_size": 4.9, "mean_absolute_difference_in_changes_between_members_as_percent_of_their_mean_size": 3.0}, "r²SCAN-D4 against ωB97M-V": {"on_each_member's_sign": {"agree": 4, "disagree": 0}, "on_each_pair's_order": {"agree": 5, "disagree": 0, "too_close_to_tell": 1}, "mean_difference": 9.55, "mean_absolute_difference_as_percent_of_the_mean_size": 2.1, "mean_absolute_difference_in_changes_between_members_as_percent_of_their_mean_size": 4.2}, "LC-ωPBE-D3(BJ) against ωB97M-V": {"on_each_member's_sign": {"agree": 4, "disagree": 0}, "on_each_pair's_order": {"agree": 5, "disagree": 0, "too_close_to_tell": 1}, "mean_difference": 6.72, "mean_absolute_difference_as_percent_of_the_mean_size": 1.5, "mean_absolute_difference_in_changes_between_members_as_percent_of_their_mean_size": 0.8}, "CCSD(T) against ωB97M-V": {"on_each_member's_sign": {"agree": 4, "disagree": 0}, "on_each_pair's_order": {"agree": 5, "disagree": 0, "too_close_to_tell": 1}, "mean_difference": -5.75, "mean_absolute_difference_as_percent_of_the_mean_size": 1.3, "mean_absolute_difference_in_changes_between_members_as_percent_of_their_mean_size": 2.8}, "ωB97M-V in C-PCM against ωB97M-V": {"on_each_member's_sign": {"agree": 4, "disagree": 0}, "on_each_pair's_order": {"agree": 5, "disagree": 0, "too_close_to_tell": 1}, "mean_difference": 3.08, "mean_absolute_difference_as_percent_of_the_mean_size": 0.7, "mean_absolute_difference_in_changes_between_members_as_percent_of_their_mean_size": 1.3}}}]}